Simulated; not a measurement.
{"formula": "K3PO4", "space_group": "Pnma", "property": "orbital make-up of the electronic states", "method": {"name": "r²SCAN, with Löwdin's projections of the states", "program": "our DFT code", "known_error": "In our tests on 61 crystals, our DFT code and VASP agreed within 0.05 eV on a centre and 1 point on a share nine times in ten, but another choice of orbitals often changes a share by 10 to 60% of itself, and typically moves a centre by 0.1 eV, or by 0.3 for an early metal's d and 0.7 for a metal's p."}, "notes": ["Our DFT code projects the states on free atoms' orbitals, made orthogonal by Löwdin's method, and our own script averages over energy, so counts and shares are approximate.", "A shell's centre is the mean energy of the middle 80% of its filled states, over all its element's atoms, and its marks are the means around their 10% and 90% points. Its count includes its share of the bonds, so a formally empty shell has one too.", "What a shell has below the lowest energy that is counted, as in the 2s bands of N, O and F, is left out, so its count can be short.", "Energies are from the valence-band top, and states are counted down to −12 eV, or −17 for K 3p. A shell may have gaps between its marks, so its centre is a mean and needn't be a level. Weight in a distant band can pull a mark far out, and the centre too.", "The shares of the highest filled and the lowest empty state are means over any states that are degenerate with them. Those within 0.3 eV can differ, since a flatter band nearby can outweigh that state.", "The remaining notes are on the crystal's structure and ground state.", "The gap in r²SCAN is typically 20 to 30% too narrow, by our tests."], "caution": "Some of these results are doubtful; see the notes after them.", "values": {"filled_shells": {"K 3p": {"electrons_per_atom": 6.0, "centre_eV": -11.93, "lower_mark_eV": -12.2, "upper_mark_eV": -11.7}, "P 3p": {"electrons_per_atom": 1.1, "centre_eV": -4.27, "lower_mark_eV": -4.4, "upper_mark_eV": -3.1}, "O 2p": {"electrons_per_atom": 5.1, "centre_eV": -1.97, "lower_mark_eV": -4.8, "upper_mark_eV": -0.1}}, "shares_within_0.3_eV_of_the_valence_band_top_percent": {"O 2p": 98, "the rest": 2}, "shares_within_0.3_eV_of_the_conduction_band_bottom_percent": {"O 2p": 2, "the rest": 98}, "shares_of_the_highest_filled_state_percent": {"O 2p": 99, "the rest": 1}, "shares_of_the_lowest_empty_state_percent": {"the rest": 100}}, "structure": {"cell": {"a": 11.17, "b": 8.066, "c": 5.95}, "sites": [["K", "4c", 0.0686, 0.25, 0.1349], ["K", "8d", 0.1438, 0.0079, 0.6955], ["P", "4c", 0.385, 0.25, 0.7837], ["O", "4c", 0.2675, 0.25, 0.9227], ["O", "4c", 0.4922, 0.25, 0.9506], ["O", "8d", 0.1096, 0.5922, 0.1359]], "relaxed_in": "r²SCAN", "starting_structure": "a calculated one from the Materials Project"}, "ground_state": {"method": "r²SCAN", "program": "our DFT code", "energy_above_hull_meV_per_atom": 0, "magnetic_order": "none"}, "notes_on_the_results": {"notes": ["The highest energy at which K 3p holds most of the states is −11.64 eV, and the next band begins 4.85 eV above that.", "The rest of the states lies in shells that aren't named, such as most elements' outer s, or in no orbital, as between the atoms. At the conduction-band bottom it is so large that the named shells are a poor description. Most metals' empty p shells aren't projected on, so their neighbours' counts and shares take in part of that weight."]}, "run_times": {"this_property": ["Our DFT code, r²SCAN single point with density of states (32 atoms, 45 k-points, 350-point k-mesh for the density of states): 52 s on 16 vCPUs (AMD EPYC)."]}}